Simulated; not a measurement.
{"formula": "BaSm2Ti4O12", "space_group": "Pm", "property": "relaxed structure and ground state", "method": {"name": "revPBE+D3", "program": "our DFT code", "in_general": "The crystal is relaxed with density functional theory in our DFT code, a plane-wave PAW code, using revPBE+D3, with spin. That is revPBE, a GGA functional, with the D3(BJ) correction for dispersion forces. DFT starts from a learned potential's guess (PET-MAD or PET-OMat) where that lies near the starting structure, and from the starting structure too where the guess goes far. A few collinear magnetic orders are tried wherever a moment survives, and the relaxation keeps the starting symmetry unless such an order lowers it. All this is at 0 K, for perfectly ordered crystals, without zero-point energy, spin–orbit coupling or a Hubbard U.", "caveats": ["Sm's empty 4f level may really lie below the conduction band, and narrow the gap.", "Holding 4f in the core can leave false steps in formation energy against La and Lu, which keep it in the valence. We haven't measured them in revPBE+D3. A frozen 4f shell overstates the lanthanides' contraction. In our r²SCAN tests against measured cells, insulators' volumes were typically 2% too large with Pr or Nd and 1 to 2% too small with Dy to Tm, against 0.5% too large with Y, La or Lu.", "The real crystal is orthorhombic, with some Ba and some vacancies on the Sm sites at random. This is an ordered model of it.", "Our PAW files hold the 4f electrons of Sm in the core, as those of a trivalent ion, so its 4f moments and levels are left out unless a method treats that shell by name."]}, "notes": ["Sm is calculated as trivalent, with its 4f electrons held in the core, so their moment and levels are left out. Its PAW file is pslibrary's, regenerated by Quantum ESPRESSO 7.5's atomic code with an added f projector that was set by agreement with VASP."], "values": {"volume_Å3_per_atom": 12.22, "density_g_per_cm3": 5.87, "formation_energy_eV_per_atom": -3.158, "band_gap_eV": 2.35, "least_direct_gap_eV": 2.35, "magnetic_order_without_4f_moments": "none"}, "structure": {"cell": {"a": 12.192, "b": 7.619, "c": 22.503, "beta": 90.37}, "sites": [["Ba", "1a", 0.0011, 0, -0.0008], ["Ba", "1a", 0.1029, 0, 0.2688], ["Ba", "1a", 0.299, 0, 0.6432], ["Ba", "1a", 0.6155, 0, 0.1527], ["Ba", "1a", 0.8027, 0, 0.7593], ["Ba", "1b", 0.1161, 0.5, 0.2545], ["Ba", "1b", 0.3041, 0.5, 0.6321], ["Ba", "1b", 0.5992, 0.5, 0.1362], ["Ba", "1b", 0.7989, 0.5, 0.7491], ["Sm", "1a", 0.1157, 0, 0.8241], ["Sm", "1a", 0.2022, 0, 0.4543], ["Sm", "1a", 0.3005, 0, 0.0732], ["Sm", "1a", 0.4005, 0, 0.9057], ["Sm", "1a", 0.5143, 0, 0.4048], ["Sm", "1a", 0.6019, 0, 0.5706], ["Sm", "1a", 0.7097, 0, 0.9567], ["Sm", "1a", 0.786, 0, 0.3214], ["Sm", "1a", 0.9, 0, 0.4994], ["Sm", "1b", 0.0134, 0.5, 0.9948], ["Sm", "1b", 0.102, 0.5, 0.8253], ["Sm", "1b", 0.2094, 0.5, 0.4401], ["Sm", "1b", 0.2875, 0.5, 0.0766], ["Sm", "1b", 0.4068, 0.5, 0.8944], ["Sm", "1b", 0.613, 0.5, 0.5746], ["Sm", "1b", 0.707, 0.5, 0.9425], ["Sm", "1b", 0.7959, 0.5, 0.3257], ["Sm", "1b", 0.8958, 0.5, 0.49], ["Ti", "2c", 0.0005, 0.2493, 0.3851], ["Ti", "2c", 0.0431, 0.2495, 0.7077], ["Ti", "2c", 0.0833, 0.2507, 0.1176], ["Ti", "2c", 0.1048, 0.2552, 0.5539], ["Ti", "2c", 0.206, 0.2492, 0.9458], ["Ti", "2c", 0.3079, 0.2483, 0.3434], ["Ti", "2c", 0.32, 0.2457, 0.7828], ["Ti", "2c", 0.361, 0.248, 0.1905], ["Ti", "2c", 0.4056, 0.257, 0.5101], ["Ti", "2c", 0.5044, 0.2521, 0.0125], ["Ti", "2c", 0.5438, 0.2489, 0.6883], ["Ti", "2c", 0.5799, 0.2548, 0.2877], ["Ti", "2c", 0.6048, 0.2429, 0.8417], ["Ti", "2c", 0.6938, 0.261, 0.4488], ["Ti", "2c", 0.8029, 0.2564, 0.0587], ["Ti", "2c", 0.8204, 0.254, 0.6112], ["Ti", "2c", 0.861, 0.2534, 0.2116], ["Ti", "2c", 0.9035, 0.2499, 0.8816], ["O", "1a", 0.0306, 0, 0.4011], ["O", "1a", 0.0423, 0, 0.7275], ["O", "1a", 0.1007, 0, 0.098], ["O", "1a", 0.0753, 0, 0.5395], ["O", "1a", 0.2297, 0, 0.9701], ["O", "1a", 0.2657, 0, 0.3503], ["O", "1a", 0.2949, 0, 0.7701], ["O", "1a", 0.3908, 0, 0.1686], ["O", "1a", 0.4373, 0, 0.5013], ["O", "1a", 0.4608, 0, 1.007], ["O", "1a", 0.516, 0, 0.6738], ["O", "1a", 0.6119, 0, 0.2737], ["O", "1a", 0.6422, 0, 0.8438], ["O", "1a", 0.6807, 0, 0.4718], ["O", "1a", 0.8157, 0, 0.0532], ["O", "1a", 0.8041, 0, 0.5884], ["O", "1a", 0.8553, 0, 0.2216], ["O", "1a", 0.8718, 0, 0.8891], ["O", "1b", 0.0198, 0.5, 0.7223], ["O", "1b", 0.1122, 0.5, 0.125], ["O", "1b", 0.1354, 0.5, 0.5546], ["O", "1b", 0.1901, 0.5, 0.923], ["O", "1b", 0.3146, 0.5, 0.3469], ["O", "1b", 0.306, 0.5, 0.8071], ["O", "1b", 0.356, 0.5, 0.1756], ["O", "1b", 0.3639, 0.5, 0.5096], ["O", "1b", 0.5365, 0.5, -0.0046], ["O", "1b", 0.5445, 0.5, 0.6716], ["O", "1b", 0.5974, 0.5, 0.3047], ["O", "1b", 0.5803, 0.5, 0.8563], ["O", "1b", 0.7301, 0.5, 0.4266], ["O", "1b", 0.7652, 0.5, 0.0486], ["O", "1b", 0.7925, 0.5, 0.6249], ["O", "1b", 0.8933, 0.5, 0.2301], ["O", "1b", 0.9402, 0.5, 0.8962], ["O", "1b", 0.9585, 0.5, 0.3896], ["O", "2c", 0.0197, 0.2283, 0.1898], ["O", "2c", 0.0554, 0.2151, 0.916], ["O", "2c", 0.0752, 0.2883, 0.4685], ["O", "2c", 0.1261, 0.243, 0.6417], ["O", "2c", 0.1416, 0.2958, 0.3555], ["O", "2c", 0.1585, 0.305, 0.0245], ["O", "2c", 0.1622, 0.2697, 0.7657], ["O", "2c", 0.2429, 0.2329, 0.1321], ["O", "2c", 0.2523, 0.1858, 0.8676], ["O", "2c", 0.2553, 0.1958, 0.5411], ["O", "2c", 0.2763, 0.2375, 0.2554], ["O", "2c", 0.3218, 0.2345, 0.43], ["O", "2c", 0.3623, 0.289, 0.9647], ["O", "2c", 0.387, 0.2753, 0.7106], ["O", "2c", 0.4358, 0.2816, 0.0835], ["O", "2c", 0.4483, 0.2215, 0.8331], ["O", "2c", 0.4553, 0.1996, 0.3323], ["O", "2c", 0.4671, 0.2603, 0.5859], ["O", "2c", 0.5153, 0.2724, 0.212], ["O", "2c", 0.5452, 0.2898, 0.4712], ["O", "2c", 0.5787, 0.2127, 0.9283], ["O", "2c", 0.6275, 0.252, 0.7556], ["O", "2c", 0.6457, 0.202, 0.0423], ["O", "2c", 0.6606, 0.193, 0.3694], ["O", "2c", 0.6631, 0.2265, 0.6339], ["O", "2c", 0.7394, 0.2723, 0.2632], ["O", "2c", 0.7422, 0.31, 0.5287], ["O", "2c", 0.7577, 0.3073, 0.8567], ["O", "2c", 0.7784, 0.2661, 0.1435], ["O", "2c", 0.831, 0.2645, 0.9693], ["O", "2c", 0.8578, 0.2143, 0.4314], ["O", "2c", 0.8883, 0.2262, 0.6844], ["O", "2c", 0.9316, 0.2219, 0.3124], ["O", "2c", 0.944, 0.2793, 0.5622], ["O", "2c", 0.9581, 0.2929, 0.0674], ["O", "2c", 0.9602, 0.2467, 0.8069]], "relaxed_in": "revPBE+D3", "starting_structure": "a guess, made by putting Sm into the structure of BaNd2Ti4O12 from the Crystallography Open Database", "before_relaxation": {"space_group": "Pm", "cell": {"a": 12.166, "b": 7.673, "c": 22.281, "beta": 90}, "sites": [["Ba", "1a", 0, 0, 0], ["Ba", "1a", 0.108, 0, 0.2588], ["Ba", "1a", 0.291, 0, 0.6445], ["Ba", "1a", 0.615, 0, 0.1445], ["Ba", "1a", 0.798, 0, 0.7588], ["Ba", "1b", 0.115, 0.5, 0.2521], ["Ba", "1b", 0.298, 0.5, 0.6378], ["Ba", "1b", 0.608, 0.5, 0.1378], ["Ba", "1b", 0.791, 0.5, 0.7521], ["Sm", "1a", 0.11, 0, 0.8262], ["Sm", "1a", 0.201, 0, 0.4522], ["Sm", "1a", 0.297, 0, 0.0684], ["Sm", "1a", 0.402, 0, 0.901], ["Sm", "1a", 0.504, 0, 0.401], ["Sm", "1a", 0.609, 0, 0.5684], ["Sm", "1a", 0.705, 0, 0.9522], ["Sm", "1a", 0.796, 0, 0.3262], ["Sm", "1a", 0.906, 0, 0.5], ["Sm", "1b", 0.004, 0.5, 0.9956], ["Sm", "1b", 0.109, 0.5, 0.8282], ["Sm", "1b", 0.205, 0.5, 0.4444], ["Sm", "1b", 0.296, 0.5, 0.0704], ["Sm", "1b", 0.406, 0.5, 0.8966], ["Sm", "1b", 0.61, 0.5, 0.5704], ["Sm", "1b", 0.701, 0.5, 0.9444], ["Sm", "1b", 0.797, 0.5, 0.3282], ["Sm", "1b", 0.902, 0.5, 0.4956], ["Ti", "2c", 0.004, 0.265, 0.3826], ["Ti", "2c", 0.0379, 0.252, 0.7091], ["Ti", "2c", 0.088, 0.263, 0.1119], ["Ti", "2c", 0.103, 0.259, 0.5574], ["Ti", "2c", 0.203, 0.25, 0.9483], ["Ti", "2c", 0.303, 0.241, 0.3392], ["Ti", "2c", 0.318, 0.237, 0.7847], ["Ti", "2c", 0.3681, 0.248, 0.1875], ["Ti", "2c", 0.402, 0.235, 0.514], ["Ti", "2c", 0.504, 0.235, 0.014], ["Ti", "2c", 0.5379, 0.248, 0.6875], ["Ti", "2c", 0.588, 0.237, 0.2847], ["Ti", "2c", 0.603, 0.241, 0.8392], ["Ti", "2c", 0.703, 0.25, 0.4483], ["Ti", "2c", 0.803, 0.259, 0.0574], ["Ti", "2c", 0.818, 0.263, 0.6119], ["Ti", "2c", 0.8681, 0.252, 0.2091], ["Ti", "2c", 0.902, 0.265, 0.8826], ["O", "1a", 0.03, 0, 0.3713], ["O", "1a", 0.047, 0, 0.7303], ["O", "1a", 0.079, 0, 0.1013], ["O", "1a", 0.104, 0, 0.5483], ["O", "1a", 0.225, 0, 0.9703], ["O", "1a", 0.272, 0, 0.3413], ["O", "1a", 0.287, 0, 0.7773], ["O", "1a", 0.402, 0, 0.1603], ["O", "1a", 0.421, 0, 0.4913], ["O", "1a", 0.485, 0, 0.9913], ["O", "1a", 0.504, 0, 0.6603], ["O", "1a", 0.619, 0, 0.2773], ["O", "1a", 0.634, 0, 0.8413], ["O", "1a", 0.681, 0, 0.4703], ["O", "1a", 0.802, 0, 0.0483], ["O", "1a", 0.827, 0, 0.6013], ["O", "1a", 0.859, 0, 0.2303], ["O", "1a", 0.876, 0, 0.8713], ["O", "1b", 0.004, 0.5, 0.7363], ["O", "1b", 0.119, 0.5, 0.1193], ["O", "1b", 0.134, 0.5, 0.5553], ["O", "1b", 0.181, 0.5, 0.9263], ["O", "1b", 0.302, 0.5, 0.3483], ["O", "1b", 0.327, 0.5, 0.7953], ["O", "1b", 0.359, 0.5, 0.1663], ["O", "1b", 0.376, 0.5, 0.5253], ["O", "1b", 0.53, 0.5, 0.0253], ["O", "1b", 0.547, 0.5, 0.6663], ["O", "1b", 0.579, 0.5, 0.2953], ["O", "1b", 0.604, 0.5, 0.8483], ["O", "1b", 0.725, 0.5, 0.4263], ["O", "1b", 0.772, 0.5, 0.0553], ["O", "1b", 0.787, 0.5, 0.6193], ["O", "1b", 0.902, 0.5, 0.2363], ["O", "1b", 0.921, 0.5, 0.9053], ["O", "1b", 0.985, 0.5, 0.4053], ["O", "2c", 0.032, 0.237, 0.1903], ["O", "2c", 0.055, 0.214, 0.9223], ["O", "2c", 0.072, 0.252, 0.4703], ["O", "2c", 0.119, 0.214, 0.6493], ["O", "2c", 0.145, 0.28, 0.3553], ["O", "2c", 0.146, 0.32, 0.0213], ["O", "2c", 0.163, 0.287, 0.7653], ["O", "2c", 0.243, 0.213, 0.1313], ["O", "2c", 0.26, 0.18, 0.8753], ["O", "2c", 0.261, 0.22, 0.5413], ["O", "2c", 0.287, 0.286, 0.2473], ["O", "2c", 0.334, 0.248, 0.4263], ["O", "2c", 0.351, 0.286, 0.9743], ["O", "2c", 0.374, 0.263, 0.7063], ["O", "2c", 0.439, 0.249, 0.0873], ["O", "2c", 0.452, 0.244, 0.8263], ["O", "2c", 0.454, 0.244, 0.3263], ["O", "2c", 0.467, 0.249, 0.5873], ["O", "2c", 0.532, 0.263, 0.2063], ["O", "2c", 0.555, 0.286, 0.4743], ["O", "2c", 0.572, 0.248, 0.9263], ["O", "2c", 0.619, 0.286, 0.7473], ["O", "2c", 0.645, 0.22, 0.0413], ["O", "2c", 0.646, 0.18, 0.3753], ["O", "2c", 0.663, 0.213, 0.6313], ["O", "2c", 0.743, 0.287, 0.2653], ["O", "2c", 0.76, 0.32, 0.5213], ["O", "2c", 0.761, 0.28, 0.8553], ["O", "2c", 0.787, 0.214, 0.1493], ["O", "2c", 0.834, 0.252, 0.9703], ["O", "2c", 0.851, 0.214, 0.4223], ["O", "2c", 0.874, 0.237, 0.6903], ["O", "2c", 0.939, 0.251, 0.3093], ["O", "2c", 0.952, 0.256, 0.5703], ["O", "2c", 0.954, 0.256, 0.0703], ["O", "2c", 0.967, 0.251, 0.8093]]}}, "notes_on_the_results": {"notes": ["Relaxed BaSm₂Ti₄O₁₂: space group Pm, 171 atoms in the primitive cell, 12.22 Å³ per atom, 5.87 g/cm³", "Neighbours: Ba1 has 12 O at 2.53 to 3.06 Å [distorted BaO₁₂ cuboctahedron]. Ba2 and Ba7 have 11 O at 2.66 to 3.19 Å. Ba3 and Ba9 have 10 O at 2.73 to 3.13 Å [more O from 3.55 Å]. Ba4 has 12 O (8 at 2.72 to 2.95 and 4 at 3.30 to 3.43 Å) [2 more O at 3.57 Å]. Ba5 has 9 O at 2.63 to 3.03 Å [2 more O at 3.26 Å]. Ba6 has 12 O at 2.77 to 3.43 Å [1 more O at 3.61 Å]. Ba8 has 11 O at 2.64 to 3.25 Å [3 more O at 3.75 to 3.79 Å]. Sm1, Sm4 and Sm18 have 10 O at 2.35 to 2.76 Å [more O from 3.26 Å]. Sm2, Sm7, Sm12 and Sm16 have 9 O at 2.36 to 2.74 Å [more O from 3.03 Å]. Sm3, Sm6 and Sm11 have 10 O (8 at 2.33 to 2.72 and 2 at 3.04 to 3.09 Å) [more O from 3.16 Å]. Sm5 and Sm17 have 10 O at 2.34 to 3.03 Å [more O from 3.19 Å]. Sm8, Sm13 and Sm15 have 10 O (8 at 2.34 to 2.56 and 2 at 2.94 to 3.13 Å) [more O from 3.36 Å]. Sm9 has 8 O (4 at 2.29 to 2.33 and 4 at 2.61 to 2.74 Å) [distorted SmO₈ cube; 4 more O at 3.12 to 3.14 Å]. Sm10 has 10 O (5 at 2.37 to 2.40 and 5 at 2.70 to 2.91 Å) [1 more O at 3.16 Å]. Sm14 has 8 O at 2.29 to 2.76 Å [distorted SmO₈ cube; 4 more O at 3.10 to 3.12 Å]. Ti1, Ti4 to Ti7, Ti9, Ti10, Ti12 to Ti16 and Ti18 have 6 O at 1.82 to 2.17 Å [TiO₆ octahedron, uneven bonds, angles 77 to 105°]. Ti2, Ti3 and Ti17 have 6 O (5 at 1.80 to 2.01 and 1 at 2.33 to 2.46 Å) [TiO₆ octahedron, uneven bonds, angles 73 to 109°]. Ti8 and Ti11 have 6 O (5 at 1.79 to 1.99 and 1 at 2.48 to 2.59 Å). O1 and O27 have 2 Ti at 1.97 Å (147 to 150° apart), 2 Sm (1 at 2.40 and 1 at 2.73 to 2.76 Å) and 1 Ba at 3.11 to 3.25 Å. O2, O6 to O8, O11, O12, O19, O20, O26, O32 to O34, O64 and O71 have 2 Ti at 1.91 to 2.01 Å (144 to 157° apart), 1 Sm at 2.35 to 2.55 Å and 1 Ba at 2.69 to 3.01 Å. O3, O13 and O21 have 2 Ti at 1.90 to 1.97 Å (151 to 157° apart), 1 Sm at 2.50 to 2.74 Å and 1 Ba at 2.53 to 2.74 Å. O4, O9, O10, O16, O24, O30, O31, O35, O36, O43 to O45, O52, O61, O62 and O70 have 2 Ti at 1.88 to 2.13 Å (Ti–O–Ti 140 to 156°) and 2 Sm at 2.29 to 2.61 Å. O5 has 2 Ti at 2.00 Å (144° apart), 2 Sm at 2.47 and 2.54 Å and 1 Ba at 2.87 Å. O14 and O22 have 2 Ti at 1.99 to 2.06 Å (148 to 150° apart) and 3 Sm at 2.43 to 2.74 Å. O15 and O46 have 2 Ti at 1.91 to 2.02 Å (151 to 168° apart), 1 Sm at 2.52 to 2.54 Å and 2 Ba (1 at 2.57 to 2.79 and 1 at 3.15 to 3.32 Å). O17, O18 and O59 have 2 Ti at 1.88 to 1.99 Å (154 to 166° apart), 1 Sm at 2.40 to 2.59 Å and 2 Ba at 2.93 to 3.30 Å. O23 and O28 have 2 Ti at 1.92 to 1.95 Å (158 to 173° apart), 1 Sm at 2.34 to 2.47 Å and 1 Ba at 3.06 to 3.18 Å. O25 has 2 Ti at 1.95 Å (160° apart), 1 Sm at 2.38 Å and 2 Ba at 3.10 and 3.43 Å. O29 and O53 have 2 Ti at 1.85 to 1.92 Å (145 to 154° apart) and 1 Sm at 2.34 to 2.46 Å. O37, O40, O50, O55, O58, O65 and O68 have 2 Ti at 1.80 to 2.01 Å (128 to 138° apart) and 2 Ba at 2.63 to 2.93 Å. O38 has 2 Ti at 1.97 and 2.02 Å (165° apart), 1 Ba at 2.58 Å and 3 Sm (1 at 2.74, 1 at 2.85 and 1 at 3.04 Å). O39 and O57 have 2 Ti at 1.97 to 2.12 Å (158° apart) and 3 Sm (1 at 2.36 to 2.39 and 2 at 2.71 to 2.76 Å). O41 has 2 Ti at 1.88 and 2.08 Å (155° apart), 1 Sm at 2.59 Å and 2 Ba at 2.77 and 3.02 Å. O42 has 2 Ti at 1.92 and 2.33 Å, 3 Sm (1 at 2.40, 1 at 2.46 and 1 at 3.09 Å) and 1 Ba at 3.06 Å. O47 has 2 Ti at 1.79 and 2.02 Å (134° apart) and 2 Ba at 2.80 Å. O48 has 2 Ti at 1.96 and 2.07 Å (154° apart) and 3 Sm (1 at 2.37, 1 at 2.46 and 1 at 3.01 Å). O49 and O67 have 2 Ti at 1.97 to 2.07 Å (154 to 155° apart) and 3 Sm (1 at 2.29 to 2.32, 1 at 2.59 to 2.61 and 1 at 3.09 to 3.13 Å). O51 and O69 have 2 Ti (1 at 1.82 to 1.85 and 1 at 2.43 to 2.59 Å), 2 Sm at 2.46 to 2.72 Å and 2 Ba (1 at 2.85 to 2.86 and 1 at 3.36 to 3.43 Å). O54 and O72 have 2 Ti (1 at 1.82 to 1.86 and 1 at 2.46 to 2.48 Å), 2 Sm at 2.56 to 2.70 Å and 2 Ba at 2.89 to 3.13 Å. O56 has 2 Ti at 1.90 and 1.93 Å (162° apart) and 2 Sm at 2.69 and 2.94 Å. O60 has 2 Ti at 1.90 and 2.13 Å (148° apart) and 3 Sm (1 at 2.39, 1 at 2.45 and 1 at 3.03 Å). O63 has 2 Ti at 1.93 and 2.12 Å (155° apart) and 4 Sm (2 at 2.38 to 2.53 and 2 at 3.07 to 3.12 Å). O66 has 2 Ti at 2.04 and 2.17 Å (165° apart), 3 Sm (1 at 2.42, 1 at 2.51 and 1 at 2.91 Å) and 1 Ba at 2.97 Å. The shortest Sm–Ti distance is 3.11 Å, Ba–Ti 3.36 Å, Ti–Ti 3.44 Å, Ba–Sm 3.67 Å, Sm–Sm 3.80 Å and Ba–Ba 3.82 Å.", "DFT ends in this structure both from the starting structure and from a learned potential's guess.", "Formation energy: −3.158 eV per atom, from bcc Ba (space group Im-3m), rhombohedral Sm (space group R-3m), ω-Ti (space group P6/mmm; revPBE+D3 puts this form 19 meV per atom lower than hcp Ti) and O₂ molecules.", "Holding 4f in the core can leave false steps in formation energy against La and Lu, which keep it in the valence. We haven't measured them in revPBE+D3. A frozen 4f shell overstates the lanthanides' contraction. In our r²SCAN tests against measured cells, insulators' volumes were typically 2% too large with Pr or Nd and 1 to 2% too small with Dy to Tm, against 0.5% too large with Y, La or Lu. Sm's empty 4f level may really lie below the conduction band, and narrow the gap.", "Magnetism: no moments survive from a start with parallel spins. Sm's 4f moment is left out, since its 4f electrons are held in the core.", "Band gap (revPBE+D3): 2.35 eV, direct, at Γ."]}, "run_times": {"this_calculation": ["The learned potential PET-OMat, first guess at the structure, which DFT may not use (171 atoms): 76 s on 4 vCPUs (AMD EPYC).", "Our DFT code, revPBE+D3 single point, 3 runs (171 atoms): from 12 min to 18 min (both of those: 6 k-points, spin-polarised) on 16 vCPUs (Intel Xeon), summing to 44 min.", "Our DFT code, revPBE+D3 relaxation, 3 runs (171 atoms): from 56 min (6 k-points, 15 steps) to 2.7 h (8 k-points, spin-polarised, 13 steps) on 16 vCPUs (Intel Xeon), summing to 5.7 h.", "Our DFT code, revPBE+D3 single point with band energies, 2 runs (171 atoms, 6 k-points): 20 min (bands at 11 k-points) and 52 min (bands at 42 k-points) on 16 vCPUs (Intel Xeon).", "s-dftd3, D3 dispersion energies at several volumes (171 atoms): 1 s on 4 vCPUs (AMD EPYC).", "Together these used 122 vCPU-hours."]}}